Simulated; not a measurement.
{"formula": "CaV2O6", "space_group": "C222", "property": "effective masses", "method": {"name": "r²SCAN without spin–orbit coupling or phonons, as the bare bands' conductivity masses, averaged over each edge's carriers at 300 K", "program": "The DFT code and BoltzTraP2 26.3.1"}, "notes": ["A carrier's mass is the harmonic mean over directions.", "The distance to the next band is the least at one k-point, among the states within 0.1 eV of the edge.", "Coordinates of k are in the reciprocal axes of the conventional cell.", "The remaining notes are on the crystal's structure and ground state.", "In our tests on thirteen oxides of pentavalent V, the gap in r²SCAN was from 13% narrower than the measured one to 30% wider, and more often wider."], "caution": "Some of these results are doubtful; see the notes after them.", "values": {"electron_mass_mₑ": 4.2, "electron_masses_by_direction_mₑ": {"along b": 2.7, "along a": 5.7, "along c": 6.1}, "electron_density_of_states_mass_mₑ": 4.0, "effective_density_of_conduction_states_at_300_K_per_cm3": 2e+20, "conduction_bottom_at": "zone-boundary point k = (0, 1, 0.5)", "distance_to_the_next_conduction_band_eV": 0.05, "hole_mass_mₑ": 4.4, "hole_masses_by_direction_mₑ": {"along a": 1.7, "along c": 19, "along b": 21}, "hole_density_of_states_mass_mₑ": 7.6, "effective_density_of_valence_states_at_300_K_per_cm3": 5.3e+20, "valence_top_at": "zone-boundary point k = (0, 1, 0.5)", "distance_to_the_next_valence_band_eV": 0.02}, "structure": {"cell": {"a": 7.894, "b": 12.336, "c": 7.554}, "sites": [["Ca", "2a", 0, 0, 0], ["Ca", "4h", 0, 0.2094, 0.5], ["V", "4k", 0.25, 0.25, 0.9174], ["V", "8l", 0.197, 0.4356, 0.2547], ["O", "4j", 0, 0.5, 0.2295], ["O", "8l", 0.0798, 0.2561, 0.7929], ["O", "8l", 0.1575, 0.0284, 0.7213], ["O", "8l", 0.2059, 0.352, 0.4263], ["O", "8l", 0.2315, 0.1304, 0.0548]], "relaxed_in": "r²SCAN", "starting_structure": "a guess, made by putting other elements into another crystal's structure, and relaxing or resizing it with learned potentials"}, "ground_state": {"method": "r²SCAN", "program": "dft", "energy_above_hull_meV_per_atom": 40, "magnetic_order": "none"}, "notes_on_the_results": {"notes": ["The remaining notes are on the crystal's structure and ground state.", "The crystal lies 40 meV per atom above another structure of this formula, one from the Materials Project in space group C2/m."], "on_the_method": {"known_error": "We have no test on bands as narrow as its electrons' and holes', whose masses depend strongly on the functional, and whose real carriers often hop as small polarons."}}, "run_times": {"this_property": ["r²SCAN single point with band energies, 5 runs (27 atoms, 36 k-points): from 15 s (bands at 36 k-points) to 83 s (bands at 320 k-points) on 16 vCPUs (AMD EPYC), summing to 5.0 min.", "BoltzTraP2, band interpolation and Boltzmann transport (27 atoms, 8 bands, 354 irreducible k-points): 6 s on 4 vCPUs (AMD EPYC).", "Together these used 80 vCPU-minutes."]}}